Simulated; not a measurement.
{"material": "Cu(111) on Na₂O(111) (antifluorite structure)", "family": "metal films on oxides and halides", "design": {"metal": "Cu(111)", "substrate": "Na2O(111)"}, "interface": "Cu(111) on Na₂O(111) (antifluorite structure)", "metal_structure": "fcc", "model": "A clean film on a clean face, at 0 K. It is strained to a common cell with at least six of its atoms to a layer, and never to a smaller one or a multiple of that, even where the two lattices match, so it usually meets the face at many different sites. The work of adhesion is the work to part them, or twice the metal's surface energy if that is less. The contact angle follows from it by the Young–Dupré equation.", "method": "r²SCAN+rVV10 with PAW at 450 eV, in the DFT code. The learned potential PET-MAD searched for the face's reconstruction and the film's placing, and DFT relaxed the lowest that it found, with the ceramic's lower half held and the film's outer layers rigid. There is no dipole correction. Each material's crystal and surface energy, and an insulator's band edges, were calculated once beforehand, and aren't among this design's timed runs.", "check_against_measurements": {"summary": "The work of adhesion was compared with published wetting, mostly read at second hand (Harding 1970, Ogino 1973, Li 1992, Gladkikh 2015, and others). Nearly all is of liquid drops, whose works were divided by 0.78, the median ratio of the liquids' measured tensions to the calculated surface energies. On 46 pairs, changes were 0.73 J/m² off, against 0.84 for predicting none, but changes of substrate alone were no better than predicting none, and Fe, Co and Ni on silica came out about 1 J/m² too low. So the least change is supported only for a change of metal. A single contact angle, fitted to all pairs, does better, at 0.60. Pairs that reacted in the laboratory were left out, though some are allowed here, such as Ti on MgO. The angle was not scored, and the height and the barrier are unchecked. Three pairs that were found later, on Y₂O₃ and BaTiO₃, were missed by 0.4 to 0.6 J/m², and leave those figures nearly as they are. Only 16 of the listed crystals were compared, so the rest are unchecked, as are films of Sb, Bi and compounds.", "properties": {"work of adhesion": {"bar": "missed, with an error in a change of 0.73 J/m² where at most 0.45 was allowed, and 73% of signs right where 80% were needed", "least_change_taken_as_resolved": "0.8 J/m²"}}, "failed": {"a work of adhesion's change between two substrates": "an error in a change of 0.68 J/m², against a bar of 0.45 and 0.60 for predicting no change"}}, "work_of_adhesion_J_per_m2": 0.59, "work_to_part_J_per_m2": 0.59, "work_to_part_before_sides_relax_J_per_m2": 0.63, "work_to_part_by_PET_MAD_J_per_m2": 0.42, "given_back_as_sides_relax_J_per_m2": {"film": 0.01, "ceramic": 0.03}, "contact_angle_degrees": 133, "metal_surface_energy_J_per_m2": 1.85, "ceramic_surface_energy_mean_of_both_faces_J_per_m2": 0.49, "first_layer_above_highest_ceramic_atom_angstrom": 2.82, "first_layer_to_nearest_ceramic_atom": {"Cu–Na": {"least_angstrom": 2.96, "mean_angstrom": 3.18, "film_atoms": 7, "film_atoms_near_the_least": 5, "near_means_within_angstrom": 0.35}, "Cu–O": {"least_angstrom": 3.69, "mean_angstrom": 3.99, "film_atoms": 7, "film_atoms_near_the_least": 4, "near_means_within_angstrom": 0.35}}, "in_the_top_angstrom_of_a_cell_of_the_bare_face": "1 Na and 1 O", "area_angstrom2": 39.0, "film_principal_strains": [0.0071, 0.0071], "angle_as_laid_between_film_shortest_in_plane_bond_and_face_shortest_repeat_degrees": 10.9, "k_mesh": [4, 4, 1], "electron_barrier_with_HSE06_edges_eV": 2.54, "ceramic_HSE06_gap_on_its_mesh_eV": 3.55, "barrier_range_over_the_middle_atoms_eV": 0.06, "barrier_definition": "The bulk's HSE06 conduction edge, lined up on the electrostatic potential at the slab's middle atoms, less the slab's r²SCAN+rVV10 Fermi level. The range is the span of those atoms' line-ups. That span is between single sites of a thin, relaxed slab, and isn't the mean's error. In 173 test designs the innermost atoms alone moved the mean by at most about 0.25 eV.", "bulk_HSE06_and_r2SCAN_edges_seconds_on_16_CPUs": 11, "crystals": ["Na₂O is indexed in Fm-3m, with a = 5.478 Å, as DFT relaxed it. It started from the Crystallography Open Database's entry 1010876, which PET-MAD relaxed first."], "structure_relaxed_by_PET_MAD": {"cell_angstrom": [[-5.81, 3.354, 0.0], [-5.81, -3.354, 0.0], [0.0, 0.0, 28.048]], "elements": ["Na", "Na", "Na", "O", "O", "O", "Na", "Na", "Na", "Na", "Na", "Na", "O", "O", "O", "Na", "Na", "Na", "Na", "Na", "Na", "O", "O", "O", "Na", "Na", "Na", "Cu", "Cu", "Cu", "Cu", "Cu", "Cu", "Cu", "Cu", "Cu", "Cu", "Cu", "Cu", "Cu", "Cu", "Cu", "Cu", "Cu", "Cu", "Cu", "Cu", "Cu", "Cu", "Cu", "Cu", "Cu", "Cu", "Cu", "Cu"], "positions_angstrom": [[-3.875, 2.235, 5.5], [-5.812, -1.12, 5.5], [-7.748, 2.235, 5.5], [-5.812, 1.116, 6.307], [-1.938, 1.116, 6.307], [-9.685, 1.116, 6.307], [-7.748, -0.002, 7.095], [-3.875, -0.002, 7.095], [-5.812, 3.353, 7.095], [-5.81, 1.118, 8.681], [-1.937, 1.118, 8.681], [-9.684, 1.118, 8.681], [-7.747, 0.0, 9.472], [-3.873, 0.0, 9.472], [0.0, 0.0, 9.472], [-3.873, 2.235, 10.297], [-5.81, -1.12, 10.303], [-7.746, 2.234, 10.294], [-7.745, 0.0, 11.926], [-3.872, -0.002, 11.924], [-5.811, 3.355, 11.926], [-3.874, 2.235, 12.634], [-5.81, -1.118, 12.646], [-7.747, 2.235, 12.623], [-5.803, 1.116, 13.581], [-1.938, 1.12, 13.584], [-3.875, -2.24, 13.582], [-11.632, 2.343, 16.337], [-14.124, 2.832, 16.387], [-10.808, -0.06, 16.393], [-9.962, 4.263, 16.389], [-13.29, 0.424, 16.457], [-6.658, 1.388, 16.444], [-9.139, 1.873, 16.441], [-11.35, 3.774, 18.435], [-8.041, 0.906, 18.459], [-10.537, 1.387, 18.436], [-15.504, 2.346, 18.44], [-13.01, 1.88, 18.439], [-12.18, -0.532, 18.464], [-8.869, 3.31, 18.462], [-5.27, 1.868, 20.492], [-7.76, 2.347, 20.492], [-10.25, 2.826, 20.492], [-9.42, 0.43, 20.492], [-12.74, 3.305, 20.492], [-11.91, 0.909, 20.492], [-14.4, 1.388, 20.492], [-11.633, 2.347, 22.548], [-14.124, 2.826, 22.548], [-10.803, -0.049, 22.548], [-9.973, 4.264, 22.548], [-13.294, 0.43, 22.548], [-6.653, 1.388, 22.548], [-9.143, 1.868, 22.548]]}, "structure_relaxed_by_DFT": {"cell_angstrom": [[-5.81, 3.354, 0.0], [-5.81, -3.354, 0.0], [0.0, 0.0, 28.048]], "elements": ["Na", "Na", "Na", "O", "O", "O", "Na", "Na", "Na", "Na", "Na", "Na", "O", "O", "O", "Na", "Na", "Na", "Na", "Na", "Na", "O", "O", "O", "Na", "Na", "Na", "Cu", "Cu", "Cu", "Cu", "Cu", "Cu", "Cu", "Cu", "Cu", "Cu", "Cu", "Cu", "Cu", "Cu", "Cu", "Cu", "Cu", "Cu", "Cu", "Cu", "Cu", "Cu", "Cu", "Cu", "Cu", "Cu", "Cu", "Cu"], "positions_angstrom": [[-3.875, 2.235, 5.5], [-5.812, -1.12, 5.5], [-7.748, 2.235, 5.5], [-5.812, 1.116, 6.307], [-1.938, 1.116, 6.307], [-9.685, 1.116, 6.307], [-7.748, -0.002, 7.095], [-3.875, -0.002, 7.095], [-5.812, 3.353, 7.095], [-5.81, 1.118, 8.681], [-1.937, 1.118, 8.681], [-9.684, 1.118, 8.681], [-7.747, 0.0, 9.472], [-3.873, 0.0, 9.472], [0.0, 0.0, 9.472], [-3.874, 2.236, 10.279], [-5.81, -1.118, 10.28], [-7.747, 2.236, 10.276], [-7.746, 0.002, 11.904], [-3.872, -0.002, 11.904], [-5.812, 3.355, 11.905], [-3.873, 2.237, 12.633], [-5.81, -1.117, 12.64], [-7.747, 2.236, 12.626], [-5.803, 1.119, 13.567], [-1.941, 1.124, 13.567], [-3.874, -2.241, 13.568], [-11.632, 2.351, 16.327], [-14.125, 2.835, 16.376], [-10.804, -0.048, 16.38], [-9.968, 4.271, 16.376], [-13.288, 0.429, 16.427], [-6.661, 1.396, 16.414], [-9.138, 1.882, 16.412], [-11.352, 3.78, 18.41], [-8.04, 0.909, 18.429], [-10.533, 1.391, 18.412], [-15.504, 2.349, 18.419], [-13.011, 1.879, 18.414], [-12.18, -0.529, 18.433], [-8.867, 3.311, 18.432], [-5.27, 1.862, 20.456], [-7.76, 2.341, 20.456], [-10.251, 2.82, 20.456], [-9.421, 0.424, 20.456], [-12.741, 3.299, 20.456], [-11.911, 0.903, 20.456], [-14.401, 1.382, 20.456], [-11.634, 2.341, 22.512], [-14.124, 2.82, 22.512], [-10.804, -0.055, 22.512], [-9.974, 4.258, 22.512], [-13.294, 0.424, 22.512], [-6.654, 1.383, 22.512], [-9.144, 1.862, 22.512]]}, "run_times": ["search of a film's placings with PET-MAD (55 atoms): 45 s on 16 vCPUs (AMD EPYC).", "r²SCAN+rVV10 relaxation of a slab, 5 runs (27 to 55 atoms): 28 to 320 s each on 16 vCPUs (AMD EPYC, Intel Xeon).", "r²SCAN+rVV10 levels of a slab (55 atoms): 66 s on 16 vCPUs (AMD EPYC)."]}